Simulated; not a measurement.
{"formula": "SrHI2", "space_group": "C2/m", "property": "orbital make-up of the electronic states", "method": {"name": "r²SCAN+rVV10, with Löwdin's projections of the states", "program": "our DFT code", "known_error": "In our tests on 61 crystals, our DFT code and VASP agreed within 0.05 eV on a centre and 1 point on a share nine times in ten, but another choice of orbitals often changes a share by 10 to 60% of itself, and typically moves a centre by 0.1 eV, or by 0.3 for an early metal's d and 0.7 for a metal's p."}, "notes": ["Our DFT code projects the states on free atoms' orbitals, made orthogonal by Löwdin's method, and our own script averages over energy, so counts and shares are approximate.", "A shell's centre is the mean energy of the middle 80% of its filled states, over all its element's atoms, and its marks are the means around their 10% and 90% points. Its count includes its share of the bonds, so a formally empty shell has one too.", "Energies are from the valence-band top, and states are counted down to −12 eV, or −17 for I 5p. A shell may have gaps between its marks, so its centre is a mean and needn't be a level. Weight in a distant band can pull a mark far out, and the centre too.", "The shares of the highest filled and the lowest empty state are means over any states that are degenerate with them. Those within 0.3 eV can differ, since a flatter band nearby can outweigh that state.", "The rest of the states lies in shells that aren't named, such as most elements' outer s, or in no orbital, as between the atoms. Most metals' empty p shells aren't projected on, so their neighbours' counts and shares take in part of that weight.", "The empty d shell of Sr is projected on for the shares, and not for the counts.", "The d shell of Sr is wide enough to take in part of the neighbours' states, so its weight in the filled states can be too high.", "These states are calculated without spin–orbit coupling, which would split I 5p.", "The remaining notes are on the crystal's structure and ground state.", "The gap of a halide in r²SCAN+rVV10 is typically 25 to 35% too narrow, by our tests.", "With spin–orbit coupling a gap in r²SCAN+rVV10 is usually too narrow, so it needn't be nearer the real one than the gap without."], "caution": "The crystal's structure or ground state is in some doubt; see the notes after the results.", "values": {"filled_shells": {"H 1s": {"electrons_per_atom": 1.0, "centre_eV": -5.47, "lower_mark_eV": -5.5, "upper_mark_eV": -4.5}, "I 5p": {"electrons_per_atom": 5.7, "centre_eV": -1.13, "lower_mark_eV": -1.9, "upper_mark_eV": -0.5}}, "shares_within_0.3_eV_of_the_valence_band_top_percent": {"I 5p": 97, "Sr 4d": 2, "the rest": 1}, "shares_within_0.3_eV_of_the_conduction_band_bottom_percent": {"Sr 4d": 77, "I 5p": 5, "H 1s": 1, "the rest": 16}, "shares_of_the_highest_filled_state_percent": {"I 5p": 99, "the rest": 1}, "shares_of_the_lowest_empty_state_percent": {"Sr 4d": 78, "I 5p": 5, "the rest": 17}}, "structure": {"cell": {"a": 15.93, "b": 4.832, "c": 8.368, "beta": 119.73}, "sites": [["Sr", "4i", 0.2302, 0, 0.2318], ["H", "4i", 0.001, 0, 0.9562], ["I", "4i", 0.1318, 0, 0.7809], ["I", "4i", 0.3811, 0, 0.6802]], "relaxed_in": "r²SCAN+rVV10", "starting_structure": "a calculated one from the Open Quantum Materials Database"}, "ground_state": {"method": "r²SCAN+rVV10", "program": "our DFT code", "energy_above_hull_meV_per_atom": 16, "magnetic_order": "none"}, "notes_on_the_results": {"notes": ["The remaining notes are on the crystal's structure and ground state.", "The crystal's relaxation began in space group P-1 with 8 atoms in the primitive cell, and ended within 0.03 Å of the higher symmetry of space group C2/m.", "The crystal's strongest bonds, judged by their lengths, formed layers before its relaxation, and now form a three-dimensional network."]}, "run_times": {"this_property": ["Our DFT code, r²SCAN+rVV10 single point with density of states, 2 runs (8 atoms, 96 k-points, 768-point k-mesh for the density of states): 21 to 43 s each on 16 vCPUs.", "Of these, the runs added for the analysis of the shells (methods run: r²SCAN+rVV10) used 11 vCPU-minutes.", "Of these, the runs added for the analysis of the band edges (methods run: r²SCAN+rVV10) used 5.6 vCPU-minutes.", "A calculation may also rest on runs that weren't added for it."]}}